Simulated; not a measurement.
{"formula": "Mn2NiIr9", "space_group": "P4/mmm", "property": "electric field gradients and quadrupole couplings", "method": {"name": "r²SCAN", "program": "our DFT code", "known_error": "These runs use our DFT code's usual PAW data, as the ground state did."}, "notes": ["The gradients are for atoms at rest. Vzz is the tensor's principal value of largest size. A coupling is the size of eQVzz/h, for the isotope's tabulated quadrupole moment Q (Stone, IAEA, INDC(NDS)-0833, 2021). A site's number counts its element's sites in the structure's order.", "Spin–orbit coupling is left out, which can move the gradients at and beside Ir. In our tests it moved some heavy elements' by next to nothing, and Bi's in Bi₂Se₃ by over half.", "The gradients are those of the magnetic state, whose order, uneven filling of the orbitals or slight distortion can give a site a gradient or an asymmetry that the structure's symmetry forbids. Where it makes a site's atoms differ, the largest is given. An NQR line leaves out the hyperfine field of that order, which would split it.", "The remaining notes are on the crystal's structure and ground state.", "r²SCAN can give a metal moments that are too large, or that the real one lacks, and can choose the wrong order."], "caution": "Some of these results are doubtful; see the notes after them.", "values": {"sites": {"Mn": {"Vzz_1e21_V_per_m2": -0.94, "asymmetry": 0.0, "isotope": "55Mn", "quadrupole_coupling_size_MHz": 7.49, "highest_NQR_line_MHz": 2.25}, "Ni": {"Vzz_1e21_V_per_m2": 0.92, "asymmetry": 0.0, "isotope": "61Ni", "quadrupole_coupling_size_MHz": 3.61, "highest_NQR_line_MHz": 1.81}, "Ir1": {"Vzz_1e21_V_per_m2": -7.87, "asymmetry": 0.0, "Vzz_axis": "along c", "isotope": "191Ir", "quadrupole_coupling_size_MHz": 155, "highest_NQR_line_MHz": 77.7}, "Ir2": {"Vzz_1e21_V_per_m2": -2.84, "asymmetry": 0.27, "Vzz_axis": "at right angles to c", "isotope": "191Ir", "quadrupole_coupling_size_MHz": 56.1, "highest_NQR_line_MHz": 28.4}, "Ir3": {"Vzz_1e21_V_per_m2": -7.97, "asymmetry": 0.0, "Vzz_axis": "along c", "isotope": "191Ir", "quadrupole_coupling_size_MHz": 157, "highest_NQR_line_MHz": 78.7}, "Ir4": {"Vzz_1e21_V_per_m2": -7.94, "asymmetry": 0.13, "Vzz_axis": "at right angles to c", "isotope": "191Ir", "quadrupole_coupling_size_MHz": 157, "highest_NQR_line_MHz": 78.5}}}, "structure": {"cell": {"a": 3.807, "c": 11.409}, "sites": [["Mn", "2g", 0, 0, 0.3301], ["Ni", "1a", 0, 0, 0], ["Ir", "1c", 0.5, 0.5, 0], ["Ir", "2e", 0, 0.5, 0.5], ["Ir", "2h", 0.5, 0.5, 0.3334], ["Ir", "4i", 0, 0.5, 0.1649]], "relaxed_in": "r²SCAN", "starting_structure": "a calculated one from the Alexandria database"}, "ground_state": {"method": "r²SCAN", "program": "our DFT code", "energy_above_hull_meV_per_atom": 47, "magnetic_order": "antiferromagnetic"}, "notes_on_the_results": {"notes": ["At Ir2, a coarser mesh of k-points changes the gradient by 8%.", "At Ir4, a coarser mesh of k-points changes the gradient by 6%.", "By Löwdin's projections in our DFT code, Ir1's d orbitals hold 7.90 electrons, and dxy + dx²−y² − (dxz + dyz)/2 − dz² is +0.07, with z along the axis of Vzz; Ir3's d orbitals hold 7.95 electrons, and dxy + dx²−y² − (dxz + dyz)/2 − dz² is +0.08, with z along the axis of Vzz; Ir4's d orbitals hold 7.93 electrons, and dxy + dx²−y² − (dxz + dyz)/2 − dz² is +0.06, with z along the axis of Vzz. These counts move charge from anions to cations, so they compare only between sites with like neighbours, and to about 0.03 electron. A positive imbalance makes Vzz more positive, but uneven p orbitals, which aren't counted, often outweigh it.", "The gradient at Ir1, Ir2, Ir3 and Ir4 is less sure than the known error says.", "The gradient at Ni is less sure than the known error says. In our repeats of gradients over 0.3 × 10²¹ V/m² that passed our other checks, our DFT code's and VASP's sizes differed by over a quarter at 17 of 48 sites of Ni, against 4% of the sites of most other elements.", "At Mn and Ni, a coarser mesh of k-points may change the gradient by up to a quarter, or by 0.04 × 10²¹ V/m² where it is small."]}, "run_times": {"this_property": ["Our DFT code, r²SCAN single point with electric field gradients (24 atoms, 576 k-points, spin-polarised): 2.3 min on 16 vCPUs (Intel Xeon).", "Our DFT code, r²SCAN single point with electric field gradients on a coarser k-mesh as a check (24 atoms, 324 k-points, spin-polarised): 2.4 min on 16 vCPUs (Intel Xeon).", "Our DFT code, r²SCAN single point (24 atoms, 324 k-points, spin-polarised): 61 s on 16 vCPUs (AMD EPYC).", "Together these used 91 vCPU-minutes."]}}